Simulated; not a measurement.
{"material": "Fe(110) on Ti-ended CaTiO₃(010) (orthorhombic perovskite structure)", "family": "metal films on oxides and halides", "design": {"metal": "Fe(110)", "substrate": "CaTiO3(010):Ti"}, "interface": "Fe(110) on Ti-ended CaTiO₃(010) (orthorhombic perovskite structure)", "metal_structure": "bcc", "model": "A clean film on a clean face, at 0 K. It is strained to a common cell with at least six of its atoms to a layer, and never to a smaller one or a multiple of that, even where the two lattices match, so it usually meets the face at many different sites. The work of adhesion is the work to part them, or twice the metal's surface energy if that is less. The contact angle follows from it by the Young–Dupré equation.", "method": "r²SCAN+rVV10 with PAW at 450 eV, in the DFT code. The learned potential PET-MAD searched for the face's reconstruction and the film's placing, and DFT relaxed the lowest that it found, with the ceramic's lower half held and the film's outer layers rigid. There is no dipole correction. Each material's crystal and surface energy, and an insulator's band edges, were calculated once beforehand, and aren't among this design's timed runs.", "check_against_measurements": {"summary": "The work of adhesion was compared with published wetting, mostly read at second hand (Harding 1970, Ogino 1973, Li 1992, Gladkikh 2015, and others). Nearly all is of liquid drops, whose works were divided by 0.78, the median ratio of the liquids' measured tensions to the calculated surface energies. On 46 pairs, changes were 0.73 J/m² off, against 0.84 for predicting none, but changes of substrate alone were no better than predicting none, and Fe, Co and Ni on silica came out about 1 J/m² too low. So the least change is supported only for a change of metal. A single contact angle, fitted to all pairs, does better, at 0.60. Pairs that reacted in the laboratory were left out, though some are allowed here, such as Ti on MgO. The angle was not scored, and the height and the barrier are unchecked. Three pairs that were found later, on Y₂O₃ and BaTiO₃, were missed by 0.4 to 0.6 J/m², and leave those figures nearly as they are. Only 16 of the listed crystals were compared, so the rest are unchecked, as are films of Sb, Bi and compounds.", "properties": {"work of adhesion": {"bar": "missed, with an error in a change of 0.73 J/m² where at most 0.45 was allowed, and 73% of signs right where 80% were needed", "least_change_taken_as_resolved": "0.8 J/m²"}}, "failed": {"a work of adhesion's change between two substrates": "an error in a change of 0.68 J/m², against a bar of 0.45 and 0.60 for predicting no change"}}, "warnings": ["This face's ending names its highest atoms, or an ionic crystal's highest cation, which needn't make up its whole outer plane.", "A barrier below about 1 eV may be no barrier at all, since r²SCAN's Fermi level stops near its own conduction edge, which lies up to 0.8 eV below HSE06's.", "PET-MAD has no spin and distorts iron films, so this placing is little better than random. A defect left in the film can lower the work by about 0.25 J/m².", "The pair was screened for reactions by a potential with no spin, which can miss this metal's.", "There is no Hubbard U, and no spin unless the metal is a magnet, so electrons that pass to the oxide's cations are poorly described."], "work_of_adhesion_J_per_m2": 1.96, "work_to_part_J_per_m2": 1.96, "work_to_part_before_sides_relax_J_per_m2": 2.86, "work_to_part_by_PET_MAD_J_per_m2": 2.4, "given_back_as_sides_relax_J_per_m2": {"film": 0.23, "ceramic": 0.67}, "contact_angle_degrees": 108, "metal_surface_energy_J_per_m2": 2.84, "ceramic_surface_energy_mean_of_both_faces_J_per_m2": 1.47, "first_layer_above_highest_ceramic_atom_angstrom": 1.56, "first_layer_to_nearest_ceramic_atom": {"Fe–Ca": {"least_angstrom": 3.96, "mean_angstrom": 4.37, "film_atoms": 15, "film_atoms_near_the_least": 7, "near_means_within_angstrom": 0.35}, "Fe–O": {"least_angstrom": 1.91, "mean_angstrom": 2.3, "film_atoms": 15, "film_atoms_near_the_least": 10, "near_means_within_angstrom": 0.35}, "Fe–Ti": {"least_angstrom": 2.42, "mean_angstrom": 2.73, "film_atoms": 15, "film_atoms_near_the_least": 10, "near_means_within_angstrom": 0.35}}, "in_the_top_angstrom_of_a_cell_of_the_bare_face": "4 O and 2 Ti", "area_angstrom2": 87.2, "film_principal_strains": [0.0306, -0.0207], "angle_as_laid_between_film_shortest_in_plane_bond_and_face_shortest_repeat_degrees": 8.3, "k_mesh": [4, 2, 1], "electron_barrier_with_HSE06_edges_eV": 0.52, "ceramic_HSE06_gap_on_its_mesh_eV": 3.94, "barrier_range_over_the_middle_atoms_eV": 0.29, "barrier_definition": "The bulk's HSE06 conduction edge, lined up on the electrostatic potential at the slab's middle atoms, less the slab's r²SCAN+rVV10 Fermi level. The range is the span of those atoms' line-ups. That span is between single sites of a thin, relaxed slab, and isn't the mean's error. In 173 test designs the innermost atoms alone moved the mean by at most about 0.25 eV.", "bulk_HSE06_and_r2SCAN_edges_seconds_on_16_CPUs": 83, "crystals": ["CaTiO₃ is indexed in Pnma, with a = 5.435 Å, b = 7.608 Å, c = 5.350 Å, as DFT relaxed it. It started from the Crystallography Open Database's entry 1567488, which PET-MAD relaxed first."], "structure_relaxed_by_PET_MAD": {"cell_angstrom": [[5.35, 5.435, 0.0], [-10.701, 5.435, 0.0], [0.0, 0.0, 31.988]], "elements": ["Ca", "Ca", "Ca", "Ca", "Ca", "Ca", "O", "O", "O", "O", "O", "O", "O", "O", "O", "O", "O", "O", "Ti", "Ti", "Ti", "Ti", "Ti", "Ti", "O", "O", "O", "O", "O", "O", "Ca", "Ca", "Ca", "Ca", "Ca", "Ca", "O", "O", "O", "O", "O", "O", "O", "O", "O", "O", "O", "O", "Ti", "Ti", "Ti", "Ti", "Ti", "Ti", "O", "O", "O", "O", "O", "O", "Ca", "Ca", "Ca", "Ca", "Ca", "Ca", "O", "O", "O", "O", "O", "O", "O", "O", "O", "O", "O", "O", "Ti", "Ti", "Ti", "Ti", "Ti", "Ti", "O", "O", "O", "O", "O", "O", "Ca", "Ca", "Ca", "Ca", "Ca", "Ca", "O", "O", "O", "O", "O", "O", "O", "O", "O", "O", "O", "O", "Ti", "Ti", "Ti", "Ti", "Ti", "Ti", "O", "O", "O", "O", "O", "O", "Fe", "Fe", "Fe", "Fe", "Fe", "Fe", "Fe", "Fe", "Fe", "Fe", "Fe", "Fe", "Fe", "Fe", "Fe", "Fe", "Fe", "Fe", "Fe", "Fe", "Fe", "Fe", "Fe", "Fe", "Fe", "Fe", "Fe", "Fe", "Fe", "Fe", "Fe", "Fe", "Fe", "Fe", "Fe", "Fe", "Fe", "Fe", "Fe", "Fe", "Fe", "Fe", "Fe", "Fe", "Fe", "Fe", "Fe", "Fe", "Fe", "Fe", "Fe", "Fe", "Fe", "Fe", "Fe", "Fe", "Fe", "Fe", "Fe", "Fe"], "positions_angstrom": [[-2.589, 5.704, 5.69], [-7.94, 5.704, 5.69], [2.761, 5.704, 5.69], [-5.434, 8.421, 5.691], [-0.084, 2.986, 5.691], [-5.434, 2.986, 5.691], [-2.329, 8.019, 5.5], [-7.679, 8.019, 5.5], [-2.329, 2.584, 5.5], [-5.696, 5.302, 5.5], [5.006, 5.302, 5.5], [-0.345, 5.302, 5.5], [-3.752, 9.766, 7.121], [1.599, 4.331, 7.121], [-3.752, 4.331, 7.121], [-4.272, 7.048, 7.121], [1.079, 1.613, 7.121], [1.079, 7.048, 7.121], [-2.675, 8.206, 7.351], [2.675, 2.772, 7.351], [-2.675, 2.772, 7.351], [-5.349, 5.489, 7.351], [0.002, 0.054, 7.351], [0.002, 5.489, 7.351], [-1.594, 6.518, 7.67], [-6.944, 6.518, 7.67], [-1.594, 1.084, 7.67], [-6.43, 3.801, 7.67], [-6.43, 9.235, 7.67], [-1.079, 3.801, 7.67], [-7.991, 5.206, 9.345], [2.71, 5.206, 9.345], [-2.64, 5.206, 9.345], [-0.034, 7.923, 9.345], [-5.385, 7.923, 9.345], [-0.034, 2.488, 9.345], [-3.073, 8.249, 9.313], [2.278, 2.814, 9.313], [-3.073, 2.814, 9.313], [-4.952, 5.531, 9.313], [-10.303, 5.531, 9.313], [0.398, 5.531, 9.313], [-6.469, 3.857, 10.911], [-6.469, 9.291, 10.911], [-1.118, 3.857, 10.911], [-1.557, 6.574, 10.911], [-6.907, 6.574, 10.911], [-1.557, 1.139, 10.911], [-5.346, 5.419, 11.201], [-5.346, 10.854, 11.201], [0.005, 5.419, 11.201], [-2.68, 8.137, 11.201], [-8.031, 8.137, 11.201], [-2.68, 2.702, 11.201], [-4.233, 7.013, 11.523], [1.117, 1.579, 11.523], [1.117, 7.013, 11.523], [-3.793, 9.731, 11.523], [1.558, 4.296, 11.523], [-3.793, 4.296, 11.523], [-2.734, 5.659, 13.122], [-8.071, 5.651, 13.122], [2.639, 5.658, 13.119], [-5.304, 8.369, 13.119], [0.042, 2.923, 13.122], [-5.308, 2.94, 13.134], [-2.264, 8.033, 13.146], [-7.631, 8.036, 13.144], [-2.279, 2.611, 13.16], [-5.755, 5.336, 13.146], [4.958, 5.329, 13.139], [-0.413, 5.318, 13.153], [-3.764, 9.722, 14.779], [1.562, 4.311, 14.742], [-3.772, 4.305, 14.793], [-4.239, 7.022, 14.776], [1.102, 1.585, 14.797], [1.111, 7.012, 14.802], [-2.648, 8.162, 15.039], [2.7, 2.755, 15.013], [-2.684, 2.735, 15.038], [-5.398, 5.469, 15.026], [-0.002, 0.008, 15.012], [-0.035, 5.429, 15.005], [-1.546, 6.546, 15.341], [-6.949, 6.564, 15.361], [-1.549, 1.131, 15.342], [-6.43, 3.836, 15.334], [-6.449, 9.262, 15.291], [-1.11, 3.849, 15.383], [-7.986, 5.177, 16.983], [2.696, 5.31, 16.926], [-2.718, 5.256, 16.905], [-0.025, 7.953, 16.976], [-5.3, 8.028, 16.936], [-0.029, 2.443, 16.906], [-2.92, 8.183, 16.974], [2.312, 2.972, 16.957], [-3.03, 2.76, 17.007], [-5.04, 5.55, 16.932], [-10.382, 5.417, 16.936], [0.348, 5.516, 17.017], [-6.427, 3.857, 18.771], [-6.384, 9.226, 18.835], [-0.933, 3.62, 18.839], [-1.65, 6.352, 18.838], [-6.987, 6.577, 18.68], [-1.61, 1.053, 18.735], [-5.308, 5.49, 18.85], [-5.279, 10.808, 18.88], [-0.033, 5.285, 18.858], [-2.646, 8.098, 19.007], [2.657, 2.724, 18.828], [-2.658, 2.7, 18.966], [-4.372, 7.179, 18.954], [1.052, 1.644, 18.86], [0.925, 7.094, 19.214], [-3.657, 9.789, 19.002], [1.721, 4.474, 19.301], [-3.672, 4.434, 18.962], [-3.382, 14.511, 21.05], [-6.842, 16.644, 20.815], [-5.983, 14.19, 20.884], [-4.312, 12.277, 20.728], [-10.042, 18.062, 20.792], [-9.152, 15.576, 20.832], [-8.288, 13.578, 21.327], [-6.762, 11.765, 20.717], [-11.576, 20.099, 20.848], [-12.519, 17.536, 20.657], [-11.714, 15.2, 20.742], [-10.629, 13.146, 20.874], [-3.75, 16.795, 20.649], [-14.381, 15.341, 20.894], [-7.862, 18.717, 21.387], [-2.411, 15.995, 22.518], [-6.37, 17.767, 22.757], [-5.139, 15.73, 22.461], [-4.433, 13.392, 22.672], [-10.004, 19.432, 22.612], [-8.909, 17.15, 22.612], [-7.441, 15.274, 22.588], [-6.731, 12.881, 22.757], [-5.357, 10.914, 22.43], [-12.555, 19.031, 22.643], [-11.322, 16.93, 22.568], [-10.341, 14.672, 22.616], [-9.375, 12.386, 22.739], [-13.758, 16.912, 22.566], [-12.726, 14.851, 22.748], [-2.979, 14.36, 24.47], [-6.546, 16.171, 24.47], [-5.476, 13.997, 24.47], [-4.406, 11.823, 24.47], [-10.113, 17.983, 24.47], [-9.043, 15.809, 24.47], [-7.972, 13.635, 24.47], [-6.902, 11.461, 24.47], [-11.183, 20.157, 24.47], [-12.61, 17.62, 24.47], [-11.54, 15.446, 24.47], [-10.469, 13.273, 24.47], [-4.049, 16.534, 24.47], [-14.036, 15.084, 24.47], [-7.616, 18.345, 24.47], [-2.265, 15.628, 26.488], [-5.832, 17.439, 26.488], [-4.762, 15.265, 26.488], [-3.692, 13.092, 26.488], [-9.399, 19.251, 26.488], [-8.329, 17.077, 26.488], [-7.259, 14.903, 26.488], [-6.189, 12.729, 26.488], [-5.119, 10.555, 26.488], [-11.896, 18.888, 26.488], [-10.826, 16.715, 26.488], [-9.756, 14.541, 26.488], [-8.686, 12.367, 26.488], [-13.323, 16.352, 26.488], [-12.253, 14.178, 26.488]]}, "structure_relaxed_by_DFT": {"cell_angstrom": [[5.35, 5.435, 0.0], [-10.701, 5.435, 0.0], [0.0, 0.0, 31.988]], "elements": ["Ca", "Ca", "Ca", "Ca", "Ca", "Ca", "O", "O", "O", "O", "O", "O", "O", "O", "O", "O", "O", "O", "Ti", "Ti", "Ti", "Ti", "Ti", "Ti", "O", "O", "O", "O", "O", "O", "Ca", "Ca", "Ca", "Ca", "Ca", "Ca", "O", "O", "O", "O", "O", "O", "O", "O", "O", "O", "O", "O", "Ti", "Ti", "Ti", "Ti", "Ti", "Ti", "O", "O", "O", "O", "O", "O", "Ca", "Ca", "Ca", "Ca", "Ca", "Ca", "O", "O", "O", "O", "O", "O", "O", "O", "O", "O", "O", "O", "Ti", "Ti", "Ti", "Ti", "Ti", "Ti", "O", "O", "O", "O", "O", "O", "Ca", "Ca", "Ca", "Ca", "Ca", "Ca", "O", "O", "O", "O", "O", "O", "O", "O", "O", "O", "O", "O", "Ti", "Ti", "Ti", "Ti", "Ti", "Ti", "O", "O", "O", "O", "O", "O", "Fe", "Fe", "Fe", "Fe", "Fe", "Fe", "Fe", "Fe", "Fe", "Fe", "Fe", "Fe", "Fe", "Fe", "Fe", "Fe", "Fe", "Fe", "Fe", "Fe", "Fe", "Fe", "Fe", "Fe", "Fe", "Fe", "Fe", "Fe", "Fe", "Fe", "Fe", "Fe", "Fe", "Fe", "Fe", "Fe", "Fe", "Fe", "Fe", "Fe", "Fe", "Fe", "Fe", "Fe", "Fe", "Fe", "Fe", "Fe", "Fe", "Fe", "Fe", "Fe", "Fe", "Fe", "Fe", "Fe", "Fe", "Fe", "Fe", "Fe"], "positions_angstrom": [[-2.589, 5.704, 5.69], [-7.94, 5.704, 5.69], [2.761, 5.704, 5.69], [-5.434, 8.421, 5.691], [-0.084, 2.986, 5.691], [-5.434, 2.986, 5.691], [-2.329, 8.019, 5.5], [-7.679, 8.019, 5.5], [-2.329, 2.584, 5.5], [-5.696, 5.302, 5.5], [5.006, 5.302, 5.5], [-0.345, 5.302, 5.5], [-3.752, 9.766, 7.121], [1.599, 4.331, 7.121], [-3.752, 4.331, 7.121], [-4.272, 7.048, 7.121], [1.079, 1.613, 7.121], [1.079, 7.048, 7.121], [-2.675, 8.206, 7.351], [2.675, 2.772, 7.351], [-2.675, 2.772, 7.351], [-5.349, 5.489, 7.351], [0.002, 0.054, 7.351], [0.002, 5.489, 7.351], [-1.594, 6.518, 7.67], [-6.944, 6.518, 7.67], [-1.594, 1.084, 7.67], [-6.43, 3.801, 7.67], [-6.43, 9.235, 7.67], [-1.079, 3.801, 7.67], [-7.991, 5.206, 9.345], [2.71, 5.206, 9.345], [-2.64, 5.206, 9.345], [-0.034, 7.923, 9.345], [-5.385, 7.923, 9.345], [-0.034, 2.488, 9.345], [-3.073, 8.249, 9.313], [2.278, 2.814, 9.313], [-3.073, 2.814, 9.313], [-4.952, 5.531, 9.313], [-10.303, 5.531, 9.313], [0.398, 5.531, 9.313], [-6.469, 3.857, 10.911], [-6.469, 9.291, 10.911], [-1.118, 3.857, 10.911], [-1.557, 6.574, 10.911], [-6.907, 6.574, 10.911], [-1.557, 1.139, 10.911], [-5.346, 5.419, 11.201], [-5.346, 10.854, 11.201], [0.005, 5.419, 11.201], [-2.68, 8.137, 11.201], [-8.031, 8.137, 11.201], [-2.68, 2.702, 11.201], [-4.233, 7.013, 11.523], [1.117, 1.579, 11.523], [1.117, 7.013, 11.523], [-3.793, 9.731, 11.523], [1.558, 4.296, 11.523], [-3.793, 4.296, 11.523], [-2.732, 5.653, 13.128], [-8.075, 5.659, 13.122], [2.636, 5.673, 13.116], [-5.289, 8.378, 13.117], [0.035, 2.932, 13.117], [-5.31, 2.94, 13.13], [-2.266, 8.036, 13.123], [-7.605, 8.041, 13.131], [-2.277, 2.627, 13.135], [-5.775, 5.329, 13.124], [4.938, 5.325, 13.119], [-0.421, 5.326, 13.129], [-3.797, 9.728, 14.728], [1.553, 4.29, 14.668], [-3.804, 4.295, 14.772], [-4.242, 7.0, 14.712], [1.105, 1.583, 14.728], [1.109, 7.013, 14.744], [-2.657, 8.137, 15.045], [2.695, 2.75, 15.004], [-2.685, 2.7, 15.048], [-5.384, 5.464, 14.995], [0.03, 0.017, 14.985], [-0.006, 5.41, 14.983], [-1.535, 6.551, 15.347], [-6.951, 6.573, 15.356], [-1.557, 1.133, 15.315], [-6.471, 3.847, 15.336], [-6.478, 9.285, 15.351], [-1.11, 3.861, 15.364], [-7.971, 5.143, 16.951], [2.829, 5.256, 16.962], [-2.726, 5.182, 16.877], [-0.021, 7.916, 16.922], [-5.356, 7.966, 16.961], [-0.088, 2.467, 16.944], [-3.072, 8.218, 16.909], [2.212, 2.92, 16.954], [-3.02, 2.746, 16.978], [-5.017, 5.581, 16.906], [-10.339, 5.534, 16.915], [0.54, 5.474, 16.943], [-6.443, 3.866, 18.575], [-6.467, 9.293, 18.668], [-1.023, 3.786, 18.708], [-1.531, 6.505, 18.364], [-7.011, 6.597, 18.689], [-1.621, 1.061, 18.817], [-5.357, 5.414, 18.766], [-5.263, 10.793, 18.801], [-0.045, 5.397, 18.692], [-2.612, 8.034, 18.891], [2.618, 2.682, 18.788], [-2.726, 2.677, 18.996], [-4.378, 7.115, 19.04], [0.973, 1.651, 19.08], [0.942, 7.081, 19.181], [-3.674, 9.754, 19.01], [1.566, 4.347, 19.467], [-3.7, 4.454, 19.011], [-3.015, 14.463, 21.169], [-6.686, 16.382, 21.212], [-5.662, 14.219, 20.796], [-4.424, 12.048, 20.992], [-10.044, 17.98, 20.928], [-9.101, 15.68, 20.911], [-7.996, 13.649, 21.414], [-6.914, 11.62, 20.834], [-11.344, 20.162, 20.908], [-12.53, 17.641, 20.931], [-11.652, 15.393, 21.112], [-10.52, 13.28, 20.908], [-4.076, 16.65, 21.005], [-14.189, 15.212, 20.911], [-7.685, 18.552, 21.343], [-2.289, 15.726, 23.035], [-5.896, 17.556, 23.088], [-4.821, 15.347, 23.018], [-3.741, 13.174, 23.053], [-9.495, 19.349, 23.032], [-8.451, 17.128, 23.076], [-7.299, 15.025, 23.128], [-6.22, 12.826, 23.016], [-5.184, 10.651, 22.957], [-11.953, 18.964, 23.011], [-10.901, 16.792, 23.009], [-9.832, 14.605, 23.056], [-8.78, 12.388, 23.124], [-13.402, 16.452, 23.017], [-12.314, 14.306, 23.141], [-3.048, 14.45, 25.059], [-6.615, 16.262, 25.059], [-5.545, 14.088, 25.059], [-4.475, 11.914, 25.059], [-10.182, 18.073, 25.059], [-9.112, 15.899, 25.059], [-8.042, 13.726, 25.059], [-6.972, 11.552, 25.059], [-11.252, 20.247, 25.059], [-12.679, 17.711, 25.059], [-11.609, 15.537, 25.059], [-10.538, 13.363, 25.059], [-4.118, 16.624, 25.059], [-14.106, 15.175, 25.059], [-7.685, 18.436, 25.059], [-2.334, 15.718, 27.077], [-5.901, 17.53, 27.077], [-4.831, 15.356, 27.077], [-3.761, 13.182, 27.077], [-9.468, 19.341, 27.077], [-8.398, 17.168, 27.077], [-7.328, 14.994, 27.077], [-6.258, 12.82, 27.077], [-5.188, 10.646, 27.077], [-11.965, 18.979, 27.077], [-10.895, 16.805, 27.077], [-9.825, 14.631, 27.077], [-8.755, 12.458, 27.077], [-13.392, 16.443, 27.077], [-12.322, 14.269, 27.077]]}, "notes_on_the_results": {"warnings": ["The ceramic's top, from which the height is taken, is at its highest O, and 0.38 Å above the bare face's. Of the atoms in its outer 1 Å, 5 of 12 O have risen by 0.11 to 0.38 Å, 2 of 6 Ti have risen by 0.17 to 0.27 Å and 1 of 12 O has sunk by 0.19 Å. The rest have kept their heights within 0.1 Å."]}, "run_times": ["search of a film's placings with PET-MAD (180 atoms): 199 s on 16 vCPUs (AMD EPYC).", "r²SCAN+rVV10 relaxation of a slab, 2 runs (180 atoms): 2,232 to 5,396 s each on 60 vCPUs (Intel Xeon).", "r²SCAN+rVV10 relaxation of a slab, 5 runs (60 to 120 atoms): 137 to 1,761 s each on 16 vCPUs (AMD EPYC, Intel Xeon).", "r²SCAN+rVV10 levels of a slab (180 atoms): 276 s on 60 vCPUs (Intel Xeon)."]}